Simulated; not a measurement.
{"formula": "FeF3", "space_group": "Pm-3m", "property": "electronic permittivity and Born charges", "method": {"name": "HSE06 perturbation theory, with the ions held, on the structure from r²SCAN+U (U = 2.5 eV on Fe), in its magnetic order", "program": "dft", "known_error": "In our tests of HSE06 on 15 magnetic insulators, beside four in which it gave no value or didn't finish, the electronic permittivity was typically 6% from the measured one, and no crystal's mean error was much over 10%, except in two compounds of Eu, whose values were 20 and 51% too high."}, "notes": ["The indices and the reflectance, at normal incidence, hold well below the gap and above the vibrations, and the polarisability is by Clausius and Mossotti's relation.", "Tensors have x along a and y in the plane of a and b, and a Born tensor is that of the atom at its site's listed position, with a row for each direction of the field.", "The structure's stability wasn't tested in HSE06.", "The remaining notes are on the crystal's structure and ground state.", "In our tests on five chlorides and bromides, the gap in r²SCAN with a U was up to 1.5 eV too narrow. We have tested no fluoride, whose gap may be several eV too narrow.", "r²SCAN+U can choose the wrong magnetic order, or give one to a crystal that really has none."], "structure": {"cell": {"a": 3.855}, "sites": [["Fe", "1a", 0, 0, 0], ["F", "3d", 0.5, 0, 0]], "relaxed_in": "r²SCAN+U (U = 2.5 eV on Fe)", "starting_structure": "a calculated one from the Materials Cloud three-dimensional crystals database, as copied in the data set Massive Atomic Diversity"}, "values": {"electronic_permittivity": 2.45, "refractive_index": 1.57, "principal_refractive_indices": [1.566, 1.566, 1.566], "birefringence": 0.0, "reflectance_below_the_gap": 0.049, "electronic_polarisability_Å3_per_formula_unit": 4.46, "electronic_permittivity_tensor": [[2.45, 0, 0], [0, 2.45, 0], [0, 0, 2.45]], "born_charges_e": [{"site": "Fe", "mean": 3.9}, {"site": "F", "mean": -1.3, "tensor": [[-2.6, 0, 0], [0, -0.65, 0], [0, 0, -0.65]]}]}, "measured": ["Measured on FeF3 (rhombohedral, R-3c): refractive index 1.54 (single crystal, at 525 nm)."], "ground_state": {"method": "r²SCAN+U", "program": "dft", "energy_above_hull_meV_per_atom": 9, "magnetic_order": "antiferromagnetic"}, "notes_on_the_results": {"notes": ["The remaining notes are on the crystal's structure and ground state.", "The crystal lies 9 meV per atom above another structure of this formula, a measured one (COD 1000476) in space group R-3c."]}, "run_times": {"this_property": ["HSE06 single point (8 atoms, 3×3×3 k-mesh, spin-polarised): 8 s on 16 vCPUs (AMD EPYC).", "HSE06 DFPT permittivity and Born charges with their ground state (8 atoms, 3×3×3 k-mesh, further k-points of its own for the field's response, spin-polarised): 39 s on 16 vCPUs (AMD EPYC).", "Together these used 13 vCPU-minutes."]}}